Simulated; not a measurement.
{"formula": "K3Mn2F7", "space_group": "I4/mmm", "property": "relaxed structure and formation energy", "method": {"name": "r²SCAN+U (U = 1.7 eV on Mn)", "program": "dft", "known_error": "On oxides and halides with a U in our tests, it missed measured formation enthalpies by 0.03 eV per atom and volumes by 1% on average. Its competing phases and elements may have used one too. Put on one zero, their energies agreed within 0.13 meV per atom in nine of ten, but about one magnetic run in fifty ended in another state."}, "notes": ["The hull is built from a list of measured and predicted phases of these elements, in the same method. Most of those were relaxed by a learned potential and then loosely by DFT, which in a few left the potential's cell as it was.", "The energies of the metals with a U, and of O₂, F₂ and Cl₂, each have a shift that is fitted to measured formation enthalpies.", "In our tests on fluorides of Cr and Co, the method favoured the metal's higher valence by about 0.2 eV per metal atom, which bears on the energy above the hull.", "A label such as K1 counts that element's sites, in the structure's order.", "The formation energy is relative to bcc K, Mn's fitted energy and F₂'s fitted energy.", "Our list of phases has no other structure of this formula, so none was compared.", "Its gap is called direct or indirect in the zone of the magnetic cell, which is twice as large as the crystal's primitive cell and folds its bands.", "In our tests on five chlorides and bromides, the gap in r²SCAN with a U was up to 1.5 eV too narrow. We have tested no fluoride, whose gap may be several eV too narrow.", "r²SCAN+U can choose the wrong magnetic order, or give one to a crystal that really has none."], "caution": "Some of these results are doubtful; see the notes after them.", "structure": {"cell": {"a": 4.189, "c": 21.516}, "sites": [["K", "2a", 0, 0, 0], ["K", "4e", 0, 0, 0.1849], ["Mn", "4e", 0, 0, 0.4017], ["F", "2b", 0, 0, 0.5], ["F", "4e", 0, 0, 0.3046], ["F", "8g", 0, 0.5, 0.0962]], "relaxed_in": "r²SCAN+U (U = 1.7 eV on Mn)", "before_relaxation": {"source": "a calculated one from the Materials Project", "space_group": "I4/mmm", "cell": {"a": 4.174, "c": 21.474}, "sites": [["K", "2a", 0, 0, 0], ["K", "4e", 0, 0, 0.1849], ["Mn", "4e", 0, 0, 0.4017], ["F", "2b", 0, 0, 0.5], ["F", "4e", 0, 0, 0.3045], ["F", "8g", 0, 0.5, 0.0962]]}}, "values": {"formation_energy_eV_per_atom": -3.021, "energy_above_hull_meV_per_atom": 0, "band_gap_eV": 3.94, "gap_is_direct": false, "least_direct_gap_eV": 3.99, "density_g_per_cm3": 3.17, "volume_Å3_per_atom": 15.73, "magnetic_order": "antiferromagnetic", "kind_of_order_is_decided_in_this_method": true, "net_moment_μB_per_formula_unit": 0.0, "dimensions_of_bonding": 3, "is_polar": false, "nearest_neighbours_Å": {"Mn–F": 2.09, "K–F": 2.57}, "neighbours": {"K1": "12 F (8 at 2.95 and 4 at 2.96 Å) [KF₁₂ cuboctahedron]", "K2": "9 F (1 at 2.57, 4 at 2.83 and 4 at 2.97 Å)", "Mn": "6 F (5 at 2.09 and 1 at 2.12 Å) [MnF₆ octahedron]", "F1": "2 Mn at 2.12 Å (180° apart) and 4 K at 2.96 Å", "F2": "1 Mn at 2.09 Å and 5 K (1 at 2.57 and 4 at 2.97 Å)", "F3": "2 Mn at 2.09 Å (178° apart) and 4 K (2 at 2.83 and 2 at 2.95 Å)"}, "shortest_distances_of_other_pairs_Å": {"K–Mn": 3.5, "K–K": 3.98}, "lowest_mixture_of_other_formulas": [{"formula": "K4Mn3F10", "space_group": "I4/mmm", "share_of_atoms": 0.944, "formation_energy_eV_per_atom": -3.025, "structure_is_from": "Alexandria"}, {"formula": "KF", "space_group": "Fm-3m", "share_of_atoms": 0.056, "formation_energy_eV_per_atom": -2.939, "structure_is_from": "the Materials Project"}], "energy_above_that_mixture_meV_per_atom": 0}, "measured": ["The measured magnetic order is antiferromagnetic, at low temperature (quoted by Uijen and de Wijn, Journal of Magnetism and Magnetic Materials, 1980).", "The measured Néel temperature is 58.3 K (quoted by Uijen and de Wijn, Journal of Magnetism and Magnetic Materials, 1980).", "A real order can be non-collinear, or repeat over a longer distance than any of the few arrangements that are calculated."], "notes_on_the_results": {"notes": ["A learned potential took the relaxation's first steps, and DFT finished it. Its relaxation looked for no distortion of lower symmetry, except any that an order of spins or orbitals brings. A separate calculation of its harmonic phonons, in the same method, gave an imaginary mode. That may mean that the crystal would distort at 0 K, but in a metal or a magnet it can also be only an error of that calculation. These values are for the structure as given.", "Through its 6 F, Mn shares corners with 5 Mn (Mn–F–Mn 178 to 180°). That count leaves out K.", "The relaxed crystal is itself among the listed phases, one from the Materials Project, and the Materials Project or the COD lists a sample in its space group.", "Occupations of the d shells' natural orbitals, out of 1 for each spin, with U = 1.7 eV on Mn: Mn, majority 1.00 × 3, 0.99 × 2 and minority 0.08 × 2, 0.03 × 3."]}, "run_times": {"relaxation_and_ground_state": ["r²SCAN+U single point, 9 runs (spin-polarised): from 5 s (12 atoms, 64 k-points, light settings) to 18 s (24 atoms, 32 k-points, light settings) on 4 vCPUs, summing to 1.7 min.", "r²SCAN+U single point, 3 runs (24 atoms, spin-polarised): from 6 s (36 k-points, light settings) to 8 s (100 k-points) on 16 vCPUs (AMD EPYC), summing to 21 s.", "r²SCAN+U relaxation (12 atoms, 64 k-points, spin-polarised, 5 steps): 14 s on 4 vCPUs (AMD EPYC).", "r²SCAN+U single point with band energies, 2 runs (24 atoms, 100 k-points, spin-polarised): 17 s (bands at 20 k-points) and 27 s (bands at 50 k-points) on 16 vCPUs (AMD EPYC).", "Together these used 25 vCPU-minutes."]}}